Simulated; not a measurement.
{"formula": "C17H16N2S3", "space_group": "P-1", "property": "effective masses", "method": {"name": "r²SCAN+rVV10 without spin–orbit coupling or phonons, as the bare bands' conductivity masses, averaged over each edge's carriers at 300 K", "program": "The DFT code and BoltzTraP2 26.3.1"}, "notes": ["A carrier's mass is the harmonic mean over directions.", "The distance to the next band is the least at one k-point, among the states within 0.1 eV of the edge.", "A density-of-states mass gives the effective density of states at 300 K, and can lie under the conductivity mass where a band isn't parabolic.", "The remaining notes are on the crystal's structure and ground state.", "In a crystal of molecules, the gap in r²SCAN+rVV10 was typically 35 to 45% narrower than by G₀W₀ in our tests."], "values": {"electron_mass_mₑ": 3.5, "electron_masses_by_direction_mₑ": {"at 23° from b": 2.4, "at 10° from [10−1]": 4.0, "at 13° from [1−11]": 5.2}, "electron_density_of_states_mass_mₑ": 2.9, "effective_density_of_conduction_states_at_300_K_per_cm3": 1.2e+20, "conduction_bottom_at": "Γ", "distance_to_the_next_conduction_band_eV": 0.02, "hole_mass_mₑ": 8.0, "hole_masses_by_direction_mₑ": {"at 5° from a": 3.3, "at 5° from the normal to the ab plane": 21, "at 5° from the normal to the ac plane": 47}, "hole_density_of_states_mass_mₑ": 7.4, "effective_density_of_valence_states_at_300_K_per_cm3": 5e+20, "valence_top_at": "Γ", "distance_to_the_next_valence_band_eV": 0.07}, "structure": {"cell": {"a": 8.271, "b": 8.947, "c": 11.383, "alpha": 84.48, "beta": 89.52, "gamma": 69.27}, "sites": [["C", "2i", 0.0527, 0.1839, 0.0246], ["C", "2i", 0.0496, 0.5976, 0.8541], ["C", "2i", 0.0712, 0.254, 0.1249], ["C", "2i", 0.0856, 0.7395, 0.0545], ["C", "2i", 0.126, 0.0332, 0.7037], ["C", "2i", 0.1417, 0.1804, 0.6674], ["C", "2i", 0.1885, 0.5201, 0.9322], ["C", "2i", 0.2061, 0.5916, 0.0328], ["C", "2i", 0.2477, 0.9224, 0.7824], ["C", "2i", 0.2733, 0.3894, 0.3866], ["C", "2i", 0.2773, 0.2189, 0.7106], ["C", "2i", 0.2918, 0.6457, 0.4364], ["C", "2i", 0.3282, 0.9117, 0.4255], ["C", "2i", 0.3587, 0.5871, 0.249], ["C", "2i", 0.3796, 0.7298, 0.2621], ["C", "2i", 0.3861, 0.958, 0.8238], ["C", "2i", 0.3998, 0.1064, 0.7881], ["H", "2i", 0.0217, 0.0023, 0.6687], ["H", "2i", 0.0361, 0.5403, 0.7769], ["H", "2i", 0.0489, 0.2657, 0.6042], ["H", "2i", 0.0964, 0.7955, 0.1327], ["H", "2i", 0.1455, 0.0686, 0.0068], ["H", "2i", 0.1802, 0.193, 0.1855], ["H", "2i", 0.139, 0.4135, 0.4111], ["H", "2i", 0.2372, 0.8068, 0.8096], ["H", "2i", 0.2421, 0.0162, 0.3709], ["H", "2i", 0.2816, 0.4038, 0.9162], ["H", "2i", 0.2787, 0.9075, 0.5142], ["H", "2i", 0.2886, 0.3343, 0.6823], ["H", "2i", 0.3029, 0.3214, 0.31], ["H", "2i", 0.3577, 0.3219, 0.4614], ["H", "2i", 0.4565, 0.92, 0.4286], ["H", "2i", 0.4837, 0.8701, 0.8826], ["N", "2i", 0.3029, 0.5382, 0.3566], ["N", "2i", 0.3357, 0.766, 0.3765], ["S", "2i", 0.2326, 0.6338, 0.5769], ["S", "2i", 0.3914, 0.4837, 0.1252], ["S", "2i", 0.4219, 0.8567, 0.1521]], "relaxed_in": "r²SCAN+rVV10", "starting_structure": "a measured one from the Crystallography Open Database"}, "ground_state": {"method": "r²SCAN+rVV10", "program": "dft", "energy_above_hull_meV_per_atom": 187, "magnetic_order": "none"}, "notes_on_the_results": {"on_the_method": {"known_error": "We have no test on crystals of molecules or on bands as narrow as its electrons' and holes', whose masses depend strongly on the functional, and whose real carriers often hop as small polarons."}}, "run_times": {"this_property": ["r²SCAN+rVV10 single point with band energies, 5 runs (76 atoms, 18 k-points): from 20 s (bands at 20 k-points) to 2.8 min (bands at 320 k-points) on 16 vCPUs, summing to 5.2 min.", "BoltzTraP2, band interpolation and Boltzmann transport (76 atoms, 9 bands, 312 irreducible k-points): 3 s on 4 vCPUs (AMD EPYC).", "Together these used 83 vCPU-minutes."]}}